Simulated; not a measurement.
{"formula": "ZnSbO2Br", "space_group": "P2_1/m", "property": "relaxed structure and formation energy", "method": {"name": "r²SCAN+rVV10", "program": "dft", "known_error": "On layered crystals in our tests, it missed measured formation enthalpies by 0.08 eV per atom and volumes by 1.9% on average. Its competing phases and elements may have used any of our builds. Put on one zero, their energies agreed within 0.13 meV per atom in nine of ten, but about one magnetic run in fifty ended in another state."}, "notes": ["A learned potential took the relaxation's first steps, and DFT finished it. No distortion of lower symmetry was looked for, except any that an order of spins or orbitals brings, so the crystal may be unstable against one.", "The values with spin–orbit coupling rest on a further run, with no atom moved. All the others leave it out.", "The hull is built from a list of measured and predicted phases of these elements, in the same method. Most of those were relaxed by a learned potential and then loosely by DFT, which in a few left the potential's cell as it was.", "A label such as O1 counts that element's sites, in the structure's order.", "Our list of phases has no other structure of this formula, so none was compared.", "The gap in r²SCAN+rVV10 is typically 20 to 30% too narrow, by our tests."], "values": {"formation_energy_eV_per_atom": -1.353, "energy_above_hull_meV_per_atom": 32, "cohesive_energy_eV_per_atom": 3.68, "band_gap_eV": 2.86, "gap_is_direct": false, "least_direct_gap_eV": 3.48, "density_g_per_cm3": 5.33, "volume_Å3_per_atom": 18.65, "magnetic_order": "none", "formation_energy_with_spin_orbit_eV_per_atom": -1.344, "band_gap_with_spin_orbit_eV": 2.83, "least_direct_gap_with_spin_orbit_eV": 3.44, "dimensions_of_bonding": 2, "is_polar": false, "nearest_neighbours_Å": {"Zn–O": 1.99, "Sb–O": 2.01, "Zn–Br": 2.36}, "neighbours": {"Zn": "4 O (1 at 1.99, 2 at 2.15 and 1 at 2.16 Å) and 1 Br at 2.36 Å [ZnO₄Br square pyramid]", "Sb": "4 O (1 at 2.01, 1 at 2.12 and 2 at 2.19 Å), 2 Zn at 3.28 Å and 3 Br (1 at 3.37 and 2 at 3.39 Å)", "O1": "3 Zn (1 at 1.99 and 2 at 2.15 Å) and 1 Sb at 2.01 Å", "O2": "3 Sb (1 at 2.12 and 2 at 2.19 Å) and 1 Zn at 2.16 Å", "Br": "1 Zn at 2.36 Å and 3 Sb (1 at 3.37 and 2 at 3.39 Å)"}, "shortest_distances_of_other_pairs_Å": {"Zn–Zn": 3.01, "Sb–Sb": 3.49}, "lowest_mixture_of_other_formulas": [{"formula": "ZnSb2O3Br2", "space_group": "P-1", "share_of_atoms": 0.8, "formation_energy_eV_per_atom": -1.315, "structure_is_from": "OQMD"}, {"formula": "ZnO", "space_group": "P6_3mc", "share_of_atoms": 0.2, "formation_energy_eV_per_atom": -1.665, "structure_is_from": "the Materials Project"}], "energy_above_that_mixture_meV_per_atom": 32}, "structure": {"cell": {"a": 6.643, "b": 4.024, "c": 6.978, "beta": 91.06}, "sites": [["Zn", "2e", 0.1046, 0.25, 0.1276], ["Sb", "2e", 0.1757, 0.25, 0.62], ["O", "2e", 0.006, 0.25, 0.8559], ["O", "2e", 0.9532, 0.25, 0.399], ["Br", "2e", 0.4482, 0.25, 0.2175]], "relaxed_in": "r²SCAN+rVV10", "before_relaxation": {"source": "a calculated one from the Alexandria database", "space_group": "P2_1/m", "cell": {"a": 6.897, "b": 4.094, "c": 7.076, "beta": 92.86}, "sites": [["Zn", "2e", 0.1058, 0.25, 0.1309], ["Sb", "2e", 0.171, 0.25, 0.6244], ["O", "2e", 0.007, 0.25, 0.856], ["O", "2e", 0.9527, 0.25, 0.3987], ["Br", "2e", 0.4398, 0.25, 0.2305]]}}, "notes_on_the_results": {"notes": ["Through its 4 O and 1 Br, Zn shares edges with 2 Zn and 3 Sb, and corners with 2 Zn (Zn–O–Zn 139°) and 3 Sb. Through its 4 O and 3 Br, Sb shares edges with 3 Zn and 6 Sb, and corners with 3 Zn.", "The strongest bonds, judged by their lengths, form layers, and the shortest contact between those is Sb–Br at 3.39 Å.", "The formation energy is relative to hcp Zn, rhombohedral Sb, O₂ molecules and solid Br₂.", "No moments survive from a start with parallel spins.", "The band gap is indirect, from the zone-boundary point k = (0.5, 0, −0.5) to the zone-boundary point k = (0, 0, 0.5). The least direct gap lies at a point near k = (0.47, 0, 0.08). Here k is in the reciprocal axes of the conventional cell."]}, "run_times": {"relaxation_and_ground_state": ["The learned potential PET-MAD, first guess at the structure, which DFT may not use (10 atoms): 13 s on 4 vCPUs (AMD EPYC).", "r²SCAN+rVV10 single point, 2 runs (10 atoms): 5 s (36 k-points) and 12 s (48 k-points, spin-polarised) on 4 vCPUs (Intel Xeon).", "r²SCAN+rVV10 relaxation, 3 runs (10 atoms): from 4 s (48 k-points, 2 steps) to 14 s (48 k-points, 9 steps) on 16 vCPUs (Intel Xeon), summing to 27 s.", "r²SCAN+rVV10 single point with band energies (10 atoms, 48 k-points, bands at 121 k-points): 8 s on 16 vCPUs (Intel Xeon).", "r²SCAN+rVV10 single point with band energies, 2 runs (10 atoms, 48 k-points): 7 s (bands at 11 k-points) and 11 s (bands at 52 k-points) on 4 vCPUs (Intel Xeon).", "r²SCAN+rVV10+SOC single point with band energies (10 atoms, 36 k-points, bands at 15 k-points): 8 s on 16 vCPUs (Intel Xeon).", "Together these used 15 vCPU-minutes."]}}